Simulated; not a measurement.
{"material": "P6₃/mmc Pm(0001) on Cmcm SrSn(001)", "family": "joints between two conductors", "design": {"substrate": "SrSn", "film": "Pm", "fit": 1}, "method": "One abrupt interface between two stoichiometric slabs in vacuum, at 0 K, with the film strained to the substrate. Indices are on the axes of each space group's standard setting. Each crystal was relaxed beforehand in r²SCAN+rVV10 in VASP. The learned potential PET-MAD ranked its faces and endings, and with D3 chose the arrangement, and but for magnetic metals and some other magnets set the film's thinning and inner displacements and each slab's far face, which DFT holds as they are. r²SCAN+rVV10 in our DFT code (PAW, 480 eV, dipole correction) relaxed up to 6 Å on each side of the interface, and the same atoms of each slab alone, for up to three pairs of endings. The values are those of the pair with the highest work of separation less the cost of its two cuts, which is the potential's less what the bare slabs gain in DFT.", "check_against_measurements": {"summary": "The works were compared with published values for 30 pairs. The 6 pairs of solid elements, whose values rest on estimated surface energies, were 0.27 J/m² off (root mean square), but the 24 of a metal on a carbide, nitride or boride, mostly measured as liquid drops and then raised by 28% (the median by which the solid metals' calculated surface energies exceed their liquids' measured surface tensions), were 1.3 J/m² too high on average, and their differences hardly beat predicting none (1.15 against 1.26 J/m²). The work functions of 41 faces, nearly all of elements, were 0.31 eV off, and 0.11 eV too low on average. Works between other compounds, and the distance, are unchecked. About a fifth of the library was added after this comparison: most of its magnets, ordered alloys and semimetals, every crystal of over 24 atoms, and those with Pr, Nd or a noble gas.", "properties": {"work of separation": {"bar": "missed, with an error in a change of 1.18 J/m², against a bar of 0.45 and 1.44 for predicting no change", "least_change_taken_as_resolved": "1.45 J/m²"}, "contact potential": {"bar": "missed, with an error in a change of 0.41 eV, against a bar of 0.30 and 0.82 for predicting no change", "least_change_taken_as_resolved": "0.45 eV"}}}, "warnings": ["The 4f electrons of Pm are held in the core, as for a trivalent atom, by pslibrary's PAW files with an added f projector that was set by agreement with VASP.", "Nothing tests how far the two crystals would react in time, or whether this interface could be grown. Other faces, endings or oxygen contents can give very different values."], "substrate": {"formula": "SrSn", "space_group": "Cmcm", "lattice_lengths_A": [5.071, 12.067, 4.5], "face": "(001)", "cells_in_the_ending": 1, "outer_planes_before_relaxing": "SrSn, SrSn at 2.2 Å", "on_the_relaxed_bare_face": "each element's outermost atom lies at a depth of 0.0 Å for Sr and 0.1 Å for Sn", "bare_work_function_eV": 3.44}, "film": {"formula": "Pm", "space_group": "P6_3/mmc", "lattice_lengths_A": [3.66, 3.66, 11.747], "face": "(0001)", "cells_in_the_ending": 1, "outer_planes_before_relaxing": "Pm, Pm at 2.9 Å", "note": "The lattice lengths are the unstrained crystal's, and the bare levels the strained film's.", "bare_work_function_eV": 3.36}, "fit": "8 cells of Pm(0001) on 3 of SrSn(001), with [1-540] along [310], in 91.8 Å² and 68 atoms; the film is strained by +3.9% and −4.8% in the plane and +0.9% along its normal", "values": {"work_of_separation_J_per_m2": 1.54, "shortest_distance_across_A": 3.14, "contact_potential_eV": -0.08}, "standard_errors": {}, "definitions": {"work_of_separation_J_per_m2": "The energy to part the interface into two relaxed slabs, with the film still strained.", "shortest_distance_across_A": "The shortest distance between an atom of the substrate and one of the film.", "contact_potential_eV": "The film's work function less the substrate's, on the bare faces that join."}, "search": ["the learned potential PET-MAD, with D3's dispersion, relaxed 32 placings, and has a work of separation of 1.52 J/m² for this one", "SrSn ends, before relaxing and in one cell of its face, in SrSn, SrSn at 2.2 Å", "Pm ends, before relaxing and in one cell of its face, in Pm, Pm at 2.9 Å", "the potential has no spin, and was given La in place of Pm"], "other_endings": [], "bonding": "shortest distance across 3.14 Å (Pm–Sn, the film's atom first); contacts within 1.17 times their covalent radii and 0.7 Å of both atoms' shortest: Pm–Sn 9.8 per nm² at 3.14–3.58 Å, Pm–Sr 7.6 per nm² at 3.57–3.87 Å", "structure": {"cell_A": [[7.606, 6.034, 0.0], [-7.606, 6.034, 0.0], [0.0, 0.0, 38.4]], "symbols": "Sr Sn Sr Sn Sr Sn Sr Sn Sr Sn Sr Sn Sr Sn Sr Sn Sr Sn Sr Sn Sr Sn Sr Sn Sr Sn Sr Sn Sr Sn Sr Sn Sr Sn Sr Sn Pm Pm Pm Pm Pm Pm Pm Pm Pm Pm Pm Pm Pm Pm Pm Pm Pm Pm Pm Pm Pm Pm Pm Pm Pm Pm Pm Pm Pm Pm Pm Pm", "substrate_atoms": 36, "positions_from_the_learned_potential_A": [[2.54, 7.62, 7.65], [-5.07, 5.17, 7.65], [0.0, 10.38, 9.95], [-0.0, 6.89, 9.98], [2.54, 7.68, 12.28], [-5.07, 5.08, 12.28], [-0.02, 10.42, 14.53], [0.0, 6.96, 14.53], [2.52, 7.6, 16.86], [-5.05, 5.01, 16.74], [0.04, 10.34, 18.91], [-0.12, 6.83, 19.03], [-2.53, 7.62, 7.65], [5.07, 5.17, 7.65], [2.54, 4.35, 9.95], [-5.07, 6.89, 9.98], [-2.54, 7.68, 12.28], [5.07, 5.08, 12.28], [2.55, 4.39, 14.53], [-5.09, 6.96, 14.54], [-2.54, 7.63, 16.77], [5.07, 5.14, 16.88], [2.48, 4.3, 18.87], [-4.97, 6.84, 19.06], [0.0, 1.58, 7.65], [0.0, 5.17, 7.65], [-2.53, 4.35, 9.95], [5.07, 6.89, 9.98], [0.0, 1.64, 12.28], [0.0, 5.08, 12.28], [-2.54, 4.37, 14.49], [5.07, 6.98, 14.56], [0.01, 1.56, 16.86], [-0.04, 5.01, 16.72], [-2.54, 4.22, 18.96], [5.07, 6.66, 19.68], [1.26, 5.79, 30.75], [1.26, 7.85, 27.93], [-0.49, 7.69, 24.48], [1.96, 7.76, 21.34], [3.16, 2.77, 30.75], [3.17, 4.84, 27.93], [0.87, 4.31, 24.78], [3.53, 4.84, 22.3], [-2.55, 5.79, 30.75], [-2.54, 7.85, 27.93], [-4.6, 7.63, 24.5], [-2.52, 7.63, 21.18], [-0.65, 2.77, 30.75], [-0.64, 4.84, 27.93], [-2.51, 4.89, 25.02], [-0.12, 5.19, 21.97], [-6.35, 5.79, 30.75], [1.26, 1.82, 27.93], [-0.58, 1.29, 24.88], [0.53, 1.79, 21.32], [3.16, 8.8, 30.75], [-4.44, 4.84, 27.93], [1.72, 10.28, 24.82], [-4.95, 5.19, 21.99], [5.06, 5.79, 30.75], [5.07, 7.85, 27.93], [3.19, 7.28, 24.84], [-2.58, 2.51, 22.44], [-0.65, 8.8, 30.75], [-0.64, 10.87, 27.93], [-2.54, 10.01, 25.15], [-0.96, 10.98, 22.39]], "relaxed_positions_A": [[2.54, 7.62, 7.65], [-5.07, 5.17, 7.65], [0.0, 10.38, 9.95], [-0.0, 6.89, 9.98], [2.54, 7.68, 12.28], [-5.07, 5.08, 12.28], [-0.01, 10.42, 14.55], [0.01, 6.94, 14.56], [2.52, 7.57, 16.93], [-5.03, 5.03, 16.77], [0.12, 10.29, 18.92], [-0.15, 6.83, 19.14], [-2.53, 7.62, 7.65], [5.07, 5.17, 7.65], [2.54, 4.35, 9.95], [-5.07, 6.89, 9.98], [-2.54, 7.68, 12.28], [5.07, 5.08, 12.28], [2.55, 4.39, 14.55], [-5.08, 6.94, 14.56], [-2.54, 7.63, 16.81], [5.07, 5.1, 16.92], [2.41, 4.26, 18.92], [-4.93, 6.83, 19.14], [0.0, 1.58, 7.65], [0.0, 5.17, 7.65], [-2.53, 4.35, 9.95], [5.07, 6.89, 9.98], [0.0, 1.64, 12.28], [0.0, 5.08, 12.28], [-2.54, 4.36, 14.51], [5.07, 6.95, 14.6], [0.01, 1.53, 16.93], [-0.04, 5.03, 16.77], [-2.54, 4.24, 18.99], [5.07, 6.44, 19.66], [1.26, 6.25, 30.72], [1.27, 8.31, 27.89], [-0.59, 7.56, 24.6], [1.71, 7.89, 21.46], [3.16, 3.23, 30.72], [3.17, 5.3, 27.89], [1.17, 4.36, 25.06], [3.33, 4.81, 22.33], [-2.54, 6.25, 30.72], [-2.53, 8.31, 27.89], [-4.47, 7.55, 24.61], [-2.54, 7.74, 21.22], [-0.64, 3.23, 30.72], [-0.63, 5.3, 27.89], [-2.53, 4.55, 24.92], [-0.28, 5.14, 22.01], [-6.34, 6.25, 30.72], [1.27, 2.28, 27.89], [-0.63, 1.34, 24.86], [0.84, 1.86, 21.47], [3.16, 9.26, 30.72], [-4.43, 5.3, 27.89], [1.37, 10.4, 25.07], [-4.78, 5.13, 22.02], [5.06, 6.25, 30.72], [5.07, 8.31, 27.89], [3.17, 7.38, 24.86], [-2.53, 2.26, 22.19], [-0.64, 9.26, 30.72], [-0.63, 11.33, 27.89], [-2.54, 10.34, 25.18], [-0.79, 10.84, 22.33]], "largest_force_eV_per_A": 0.061}, "run_times": ["structure search with the learned potential PET-MAD and D3 (68 atoms): 147 s on 16 vCPUs (Intel Xeon).", "r²SCAN+rVV10 relaxation of a slab in our DFT code, 3 runs (32 to 68 atoms): 40 to 302 s each on 16 vCPUs (AMD EPYC).", "r²SCAN+rVV10 single point of a slab in our DFT code, 3 runs (32 to 68 atoms): 29 to 127 s each on 16 vCPUs (AMD EPYC)."]}